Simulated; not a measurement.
{"formula": "CrFeIr6", "space_group": "P4/mmm", "property": "magnetocrystalline anisotropy and orbital moments", "method": {"name": "r²SCAN with spin–orbit coupling, in the projected form, by second variation, summed by tetrahedra", "program": "dft", "known_error": "On 20 ferromagnetic metals in our tests, given their measured structures and orders, it had the measured easy direction for 16 and the anisotropy constant within a factor of two for 10, but another order can reverse its sign. r²SCAN has no unique form for spins that can tilt. On 60 random magnets with small cells, in the DFT code but with smearing, older PAW data and coarser k-meshes, the spin–orbit part in its multicollinear form, which we trust less, differed from the projected form's by a median of 21%, and had the other sign for 6. In the projected form, second variation came within 10% of self-consistent runs for 56 of the 58 of those that had both."}, "notes": ["These values belong to the calculated collinear order, which may well not be the real one, and another order would have others.", "In the calculated order, spins are opposed in all of the Cr–Fe pairs at 3.81 Å and in none of the Cr–Cr pairs at 5.38 Å. The real crystal's pattern can be another.", "With so heavy an element, second variation can be a third off a self-consistent result.", "The anisotropy is for 0 K, and includes the dipolar energy. We haven't tested the orbital moments against measurements.", "An element's sites are numbered as they come in the structure.", "The remaining notes are on the crystal's structure and ground state.", "r²SCAN puts the magnetic metals Cr, Fe and Co too low in energy beside many of their compounds, so one that has been made can seem unstable, most of all where that element is among its competing phases.", "r²SCAN can give a metal moments that are too large, or that the real one lacks, and can choose the wrong order."], "caution": "The crystal's structure or ground state is in some doubt; see the notes after the results.", "values": {"anisotropy_constant_MJ_per_m3": -8.44, "anisotropy_energy_meV_per_magnetic_atom": -2.9, "easy_plane_at_right_angles_to": "c", "direction_is_clear_of_the_k_point_error": true, "field_that_turns_it_out_of_the_plane_T": 87, "spin_magnetisation_T": 0.24, "orbital_moments_μB": {"spins along c": {"Cr": 0.061, "Fe": 0.102, "Ir1": 0.058, "Ir2": 0.014, "Ir3": 0.051}, "spins along a": {"Cr": 0.034, "Fe": 0.108, "Ir1": 0.054, "Ir2": 0.007, "Ir3": 0.045}}}, "structure": {"cell": {"a": 3.807, "c": 7.617}, "sites": [["Cr", "1a", 0, 0, 0], ["Fe", "1b", 0, 0, 0.5], ["Ir", "1c", 0.5, 0.5, 0], ["Ir", "1d", 0.5, 0.5, 0.5], ["Ir", "4i", 0, 0.5, 0.2479]], "relaxed_in": "r²SCAN", "starting_structure": "a calculated one from the Alexandria database"}, "ground_state": {"method": "r²SCAN", "program": "dft", "energy_above_hull_meV_per_atom": 23, "magnetic_order": "ferrimagnetic", "kind_of_order_is_decided_in_this_method": false}, "notes_on_the_results": {"notes": ["Spin–orbit coupling is added to the collinear state by second variation. In r²SCAN the spin moments within atomic spheres are Cr −2.27, Fe 3.23, Ir1 0.20, Ir2 0.26, Ir3 0.28 μB. The magnetic atoms are taken to be those of Cr and Fe.", "The spins lie in the plane at right angles to c. Along c they cost 2.91 meV per magnetic atom more, so K = −8.44 MJ/m³, to within about 0.50 from the k-points and how they are summed.", "In meV per magnetic atom, the energy along a less that along c is made of −2.64 from spin–orbit coupling in second variation with smearing, −0.22 from removing the smearing and −0.05 from the dipolar fields between the atoms (without a sample's shape). Half the change in each element's spin–orbit energy is Cr −0.13, Fe +0.03, Ir −1.94. That splits what two elements cause together equally between them, and would add up to the first part if second order were exact.", "Orbital moments are means over a site's atoms, projected on orthogonalised (Löwdin) atomic orbitals, in second variation, and positive where parallel to the atom's spin.", "As a magnet it has no easy axis, and so no magnetic hardness.", "The dipolar part is summed over the spin density of the run without spin–orbit coupling. It leaves out each atom's field on itself, taking an atom to be all the points that lie nearest to it.", "In its projected form, r²SCAN sees the spin density only along the direction that is being tested, so a tilt of the spins away from that direction has no exchange field.", "The finest k-mesh has 3,456 points. The directions' energies are summed on it by tetrahedra, which have no smearing but converge more slowly with the k-mesh. The density, the spin and orbital moments and the elements' shares have a Gaussian smearing of 0.1 eV. The PAW data and the cutoff, of 627 eV, are the defaults of the DFT code.", "The remaining notes are on the crystal's structure and ground state.", "The magnetic order is undecided, since the lowest states are too close to rank with confidence."]}, "run_times": {"this_property": ["r²SCAN single point (8 atoms, 432 k-points, spin-polarised): 20 s on 4 vCPUs (Intel Xeon).", "NumPy and SciPy, dipolar sum over the spin density: 3 s on 4 vCPUs (Intel Xeon).", "r²SCAN single point with force-theorem magnetic anisotropy, continued from the converged state (8 atoms, 432 k-points, 3,456-point k-mesh for the non-self-consistent bands, spin-polarised): 2.4 min on 4 vCPUs (Intel Xeon).", "Together these used 11 vCPU-minutes."]}}